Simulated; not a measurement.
{"formula": "YPS", "space_group": "Pnma", "property": "band gap", "method": {"name": "HSE06, without phonons or spin–orbit coupling, but for the values that name the coupling", "program": "dft"}, "notes": ["HSE06's band edges were sought on its k-mesh, at points where the ground state's bands lie at or near their edges, and where its own levels pointed to a narrower gap. So a place that symmetry doesn't fix is usually taken from those bands, and is only rough.", "Coordinates of k are in the reciprocal axes of the conventional cell."], "values": {"band_gap_eV": 0.9, "gap_type": "indirect, but nearly direct", "valence_top_at": "near k = (0.3, 0.01, 0.03)", "conduction_bottom_at": "zone-boundary point k = (0.5, 0, 0)", "least_direct_gap_eV": 0.92, "least_direct_gap_at": "zone-boundary point k = (0.5, 0, 0)", "band_gap_with_spin_orbit_eV": 0.9}, "structure": {"cell": {"a": 5.378, "b": 5.335, "c": 16.747}, "sites": [["Y", "4c", 0.0123, 0.25, 0.147], ["Y", "4c", 0.4854, 0.25, 0.8619], ["P", "8d", 0.2043, 0.5386, 0.9972], ["S", "4c", 0.0088, 0.25, 0.3162], ["S", "4c", 0.4867, 0.25, 0.6888]], "relaxed_in": "r²SCAN", "starting_structure": "a calculated one from the Materials Project"}, "ground_state": {"method": "r²SCAN", "program": "dft", "energy_above_hull_meV_per_atom": 0, "band_gap_eV": 0.52, "magnetic_order": "none"}, "notes_on_the_results": {"notes": ["At their nearest, the two edges' k-points lie 0.23 Å⁻¹ apart.", "Spin–orbit coupling doesn't change the gap in r²SCAN on this structure, and so is taken not to change HSE06's."], "on_the_method": {"known_error": "In our tests on 27 semiconductors to which it gave under 1 eV, HSE06 missed the measured gap by 0.2 eV on average."}}, "run_times": {"this_property": ["HSE06 single point with band energies (24 atoms, 36 k-points, bands at 3 k-points): 2.8 min on 32 vCPUs (Intel Xeon).", "r²SCAN+SOC single point with band energies (24 atoms, 32 k-points, with a search for the band edges): 11 min on 16 vCPUs (AMD EPYC).", "Together these used 4.4 vCPU-hours.", "Of these, the runs added for a study of the band edges with spin–orbit coupling used 2.9 vCPU-hours."]}}